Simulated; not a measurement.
{"film": "MoSi2", "face": "tetragonal MoSi₂(110)", "precursor": "MoCl5", "co_reactants": ["SiHCl3", "H2"], "about": "A calculated cycle of thermal atomic layer deposition (ALD), in growth on one face of the film itself, so it says nothing of nucleation on another material. Its values are calculated, and use a measurement only where they say so. The precursor and the process may never have been tried, and volatility wasn't calculated. * marks an adsorbed species, (g) a gas and (s) a solid. Formulas show which atoms are joined, and no multiple bonds.", "caveat": "In rev-vdW-DF2's tests of this slab with Cl, CO and an adatom, a finer k-mesh than the energies' moved an energy of adsorption by up to 0.005 eV (0.2%), a wider cell (where the site was the same) by 0.007 eV (0.3%), and more held layers by 0.04 eV (2.1%), where the percentages are of those energies' mean size. The film is taken to be this form of the crystal, though it may grow in another, or be amorphous.", "series": ["Thermal ALD on tetragonal MoSi₂(110) with SiHCl3 and then H2, in which the metal's precursor changes", "Thermal ALD on tetragonal MoSi₂(110) from MoCl5, in which the co-reactant changes", "Thermal ALD from MoCl5 and SiHCl3 and then H2, in which the film or its face changes"], "conditions": "MoCl5 at 10 Pa for 2 s, then SiHCl3 at 100 Pa for 10 s, then H2 at 100 Pa for 10 s, each followed by 5 s in vacuum.", "method": {"slab": "The slab was cut from the crystal at rev-vdW-DF2's lattice (a = 3.215, c = 7.867 Å), and is 6.8 Å thick, with its lowest 50% of atoms held and Mo and Si outermost. In rev-vdW-DF2 its surface energy is 8% above that of the lowest face that was tried, (112), at chemical potentials midway between those of the film's equilibria with its two neighbouring solids.", "dft": "Plane-wave PAW DFT in our DFT code. Each adsorbed fragment and each step was calculated alone on a slab about 11 to 14 Å wide. Learned potentials proposed poses and paths, and rev-vdW-DF2 gave the structures and the adsorbates' harmonic vibrations. r²SCAN+rVV10, optB88-vdW and RPBE are single points on those. optB88-vdW is close kin to rev-vdW-DF2, so their agreement shows little. RPBE has no dispersion, and can leave a molecule unbound on those structures, which acts as a false barrier to its landing, so its kinetics means little for bulky precursors.", "network": "The steps were listed by rule: the loss of each ligand, the scissions of small fragments, chosen transfers of H and of ligands, and the ways to volatile products. A step outside that list may be faster. A metal complex or silane that any of our cycles doses is taken only in the pose in which it lands, even where a step makes it on the face. Some have a form that is lower by 0.2 to about 2 eV, so such a step can be far too slow.", "rates": "Harmonic transition-state theory, on the adsorbates' own modes less a saddle's lowest, with those under 50 cm⁻¹ raised to that, and ideal gases with their full entropy. There's no tunnelling, and equivalent paths count once. Diffusion and a molecule's landing in its adsorbed state are assumed to have no barrier. An atom joins or leaves a solid, with no barrier, as a bare adatom. On a flat face a lone one usually lies well above the solid, so the last ligand may leave more easily at a real step or island. A metal atom can also do so with one of the face's O, as at a kink, and in a further run with one halogen. Either can give etching, which may or may not be real. Where DFT's layers of a compound film's own elements, or of Al or Zn, gather into islands, atoms also pass straight between those and the solids, which can speed etching as well as growth, though a step's values are a lone adatom's. Other atoms first have to leave theirs.", "simulation": "Our own mean-field rate equations, with 15 sites a nm² and nothing fitted to measurements, ran from the clean face for up to 100 cycles. Residues can go on building up for thousands, so even a growth that isn't marked as still changing may later fall, or stop. By-products never return, one with a metal, Si or B but no C or H leaves no faster than its vapour pressure in that functional allows (where it isn't also a reactant, and the calculated solids and 100 Pa of O2 can make it up; RPBE's is often many powers of ten above the others', and can give false etching), and the face keeps its structure. In a cycle, residues stay on top and block the face, and a solid that their chemical potentials favour is only noted. The precursor was also run by itself, on the steps that all its cycles on this face share, and once more with its metal's carbides, nitrides, oxides and phosphides free to grow and one atomic layer of the film within reach. Any carbon of its own can also become graphite, with no barrier, in a third such run, and in no other. In those three its own O, and its N except on a nitride, are crowded as its other fragments are. No other solid has a surface of its own, so the model can miss the growth of an oxide that ends a real window. The cycles ended sooner only where they repeated exactly, or were very slow to integrate. Any others are marked as still changing if their deposit varied by over 5% plus 0.005 atoms a nm² in the last 30, unless they swing. A swing's mean can depend on the time steps. The metal and each calculated compound of the film's two elements can grow, with no barrier to nucleation or to mixing, though a bare metal atom reaches a compound only through its pure solid, and one atomic layer of the earlier film can react in each cycle, or in the whole of a reactant's run by itself. Many windows rest on that depth. Si or B that nothing takes up stays adsorbed, so its dose limits itself by assumption. Bare foreign adatoms that are under 1e-20 a site name no solid, unless the face also holds islands of them, or bare carbon chains.", "crowding": "A fragment's binding weakens as in DFT's layers of it, or of one with the same two or more atoms other than H, and steeply beyond the densest, which a small cell can make too sharp for a large ligand. Any other, and NH3, is raised by the layer's spreading pressure times its van der Waals footprint, and if it's volatile by at most its binding. Any attraction in DFT's layers is left out, unless single atoms gather into islands. A gas with a calculated vapour pressure counts as volatile above 1e-4 Pa, a sharp switch that can itself start or stop the growth. Only this cycle's own layers lend their curves, so another cycle on this face may crowd the same fragment differently. A molecule that may lie on top of the layer takes almost no room, so one that evaporates slowly can pile up past a layer. A metal complex's saddle is raised as its reactants are, and any other by the mean of its two sides. There are no hydrogen bonds between unlike species, so NH3 and H2O are hindered too much. In 5678 of our rev-vdW-DF2 calculations of a fragment or a saddle in a layer of another, made after this rule was chosen, the mean rise was 0.52 eV, and 0.80 eV by this rule, whose mean error was 0.50 eV (77% of the rises' mean size). 40% of those layers were of O, CO, Cl or F, and 75% on pure metals. A full layer can jam, since a step's products need their whole size in it, which can give a false lack of growth. Growth can be very sensitive to those sizes: making one residue 7% smaller cut one cycle's a hundredfold, and giving fragments that differ only in H their own sizes, in place of one, moved some onsets by over 200 K, in several functionals alike. The model also assumes that H crowds only H, that bare metal atoms crowd only each other, that a co-reactant's own O, N, halogen, Si, B, Al or Zn species crowd only each other (but for O beside a halide or oxide precursor), and that all the rest crowd each other. In DFT's layers those groups do crowd each other. The assumption stands in for a real layer's defects and for reactions on top of it, so the groups' amounts can add up to more than a real face holds. One further run has a single group."}, "checks_against_measurements": ["This model missed our pass mark against published processes (70% of each outcome right, and temperatures within 50 K, better than guessing their median and 75% in order). So did an earlier version, whose cases guided its changes. It ran at its own doses, on flat faces, and is fitted to no case, but wasn't built blind to any. Growth counted, self-limited or not, at any temperature that the paper tried, unless one foreign solid stayed favoured. The figures are rev-vdW-DF2's. Its new cases are too few for a pass. Of 6 processes that grew the metal, it grew it in 3, but all of those are just old cases with one more dose. In 6 that grew an oxide or a nitride, it grew no metal, but nothing else either. For 7 precursors, its temperatures of decomposition were a mean 219 K from the published ones (42% of the absolute temperature; +162 K with its sign), or 120 K (23%; +40 K) if their carbon can become graphite, against 85 K for guessing their median. Many of the published ones are only upper bounds, and one is disputed. On the old cases, which are no test of the changes, it grew the metal in 19 of the 24 that did (RPBE in 4, and rev-vdW-DF2 in 2 if every adsorbate crowds every other), and wrongly in 3 of the 11 that didn't. It was off by 78 K (16%; +58 K) in 18 lowest reported temperatures of growth, against 47 K for guessing, and by 267 K (50%; +255 K) in 8 of decomposition, or 126 K (24%; +37 K) with graphite, against 86 K. Temperatures outside 50 to 650 °C count as those ends, and without graphite 9 of the 15 precursors didn't decompose below 650 °C. Most of the processes that grew the metal burn the ligands of Ru, Rh or Ir, and none confirms the model's growth from a chloride, or of a silicide or an aluminide.", "The model also missed our pass mark on published processes for Co, Cu, Ni, Pt, W and four nitrides, with no silicide or aluminide among them. They were listed beforehand, but the model was then changed after runs on closely related cycles, and a few weren't calculated. In rev-vdW-DF2 it grew the metal in 13 of 15 that did (7 if every adsorbate crowds every other, and 4 in RPBE), though two of those were only a Cu precursor's own decomposition. The count stayed at 13 until more of nitrogen's steps were added, which made it 14, but that came after these results had been seen, so the gain is no test. It grew the metal in just 2 of 12 more that had been set aside as poorer tests. It grew a conducting nitride in 2 of 10 that did, and only from 450 °C. Of 28 that gave an oxide, another nitride or nothing, it wrongly grew the conductor in 11 (4 with that crowding), and nothing in 14. With O₂ or O₃ as the only co-reactant, all 12 processes of Co, Cu, Ni and W really gave oxides, but it gave the metal in 7. It was off by a mean 122 K (23% of the absolute temperature; +89 K with its sign) in 11 lowest reported temperatures of growth, most of all on the nitrides, against 79 K for guessing their median. In 11 temperatures of decomposition, many only bounds and none on Cu or Ni, it was off by 264 K (51%; +264 K), or 135 K (26%; +84 K) with graphite, against 66 K. Those figures count as 650 °C the 2 that didn't grow below that, and the 7 that didn't decompose (1 with graphite).", "Against the tabulated enthalpies of 26 whole reactions of 12 precursors (halides, carbonyls and RuO₄), for each molecule of precursor, the mean absolute error was 1.57 eV (47% of the mean size) in rev-vdW-DF2, 1.59 (47%) in r²SCAN+rVV10, 1.94 (57%) in optB88-vdW and 1.76 (52%) in RPBE. Every one was too far uphill in every method, so the methods' spread doesn't show this error. VASP repeated three of them in all but RPBE, and was a further 0.05 to 0.36 eV uphill (2% to 13% of the error). In rev-vdW-DF2, 93 differences between them of over 0.3 eV (5.1 on average) were 15% off, and 95% had the right sign. So rev-vdW-DF2 missed our pass mark (0.5 eV and 15%). For 3 that burn two precursors' ligands, the mean absolute error was 5.53 eV (8.9% of the mean size) in rev-vdW-DF2, 4.46 (7.1%) in r²SCAN+rVV10, 5.67 (9.1%) in optB88-vdW and 4.88 (7.8%) in RPBE. So rev-vdW-DF2 missed our pass mark (the same).", "Against 15 barriers of small molecules on Ru, Rh, Ir and NiAl, derived from measurements (three are those of functionals that match molecular beams, one of them RPBE), the mean absolute error was 0.41 eV (46% of the mean size) in rev-vdW-DF2, 0.50 (55%) in r²SCAN+rVV10, 0.35 (39%) in optB88-vdW and 0.16 (18%) in RPBE. On average rev-vdW-DF2 put the 7 from the gas 0.56 eV (77%) too low, the 5 splittings on the surface 0.29 eV (31%) too low and the 3 recombinations 0.28 eV (22%) too high. In rev-vdW-DF2, 29 differences between them of over 0.2 eV (0.87 on average) were 58% off, and 86% had the right sign. So rev-vdW-DF2 missed our pass mark (0.2 eV and 25%, with differences under 50% off and 85% right in sign). RPBE met it. Trends between faces are barely tested. No measured case had a halogen, a precursor or a large ligand, or was on Mo or a silicide.", "Against 9 binding energies of H, O and small molecules on Ru, Rh and Ir, derived from measurements, the mean absolute error was 0.33 eV (29% of the mean size) in rev-vdW-DF2, 0.49 (43%) in r²SCAN+rVV10, 0.33 (29%) in optB88-vdW and 0.29 (25%) in RPBE. In rev-vdW-DF2, all of them were too strong. RPBE's error is mostly that of NH₃ and two alkanes, which it binds too weakly or not at all. In rev-vdW-DF2, 7 differences between them of over 0.2 eV (0.61 on average) were 25% off, and 100% had the right sign. So rev-vdW-DF2 missed our pass mark (0.2 eV and 25%, with differences under 50% off and 85% right in sign). Trends between faces are barely tested. No measured case had a halogen, a precursor or a large ligand, or was on Mo or a compound."], "this_network": {"fragments": 26, "steps": {"with a saddle": 30, "with no saddle on their lowest proposed path": 2, "with an estimated top": 2, "dropped, since a fragment of theirs falls apart by itself": 1}, "layers": 7}, "how_steps_are_given": "Each functional's list is the reaction energy and the barrier (electronic, in eV), and log10 of the rate constant per second at 200, 300 and 400 °C. All are for the bare face, and count from reactants that lie apart, so crowding changes them. A rate is the constant times each reactant's coverage, and a landing's is for one site at its dose's pressure. The bonds and the prefactor are rev-vdW-DF2's, and the prefactor goes with the electronic barrier at 300 °C. The lists of fastest steps rank only scissions, chosen transfers and desorption, and not additions or most other reverse steps, which may be faster.", "cycle": {"simulation": "rev-vdW-DF2's at 350 °C", "outcome": "self-limited growth; a dose converts or removes nearly all of the main solid within reach, so the amounts may depend on that assumed depth", "its last cycle's balance for each Mo atom, to two figures, without traces but with side reactions, which an endless supply of gas can make huge": "5700 MoCl5(g) + 18000 SiHCl3(g) → MoSi2(s) + 5700 MoCl4(g) + 8900 SiCl4(g) + 0.8 SiH2Cl2(g) + 8800 SiCl2(g) + 2800 Cl2(g) + 8800 H2(g) + 63 HCl(g)", "doubt": "For its gases to leave at 350 °C, the model's crowding has to weaken their binding: MoCl4's by at least 2.6 eV and Cl2's by at least 2.6 eV. On a real face they may stay, or react in another way.", "route": "One closed route along that cycle's net flows, for one unit of MoSi2. Others run beside it, so its net reaction needn't be the balance. On balance this route takes up no H2.", "net": {"reaction": "MoCl5(g) + 13 SiHCl3(g) → MoSi2(s) + 11 SiCl4(g) + 13/2 H2(g)", "electronic energy, and free energy at 200, 300 and 400 °C with each gas at 1 bar, in eV": {"rev-vdW-DF2": [-4.42, -5.31, -5.44, -5.58], "r²SCAN+rVV10": [-4.65, -5.54, -5.67, -5.81], "optB88-vdW": [-3.74, -4.63, -4.76, -4.9], "RPBE": [-3.33, -4.22, -4.35, -4.49]}, "agreement": "The functionals agree on the sign at 300 °C, where they differ by up to 1.32 eV, or 26% of its mean size.", "by_other_methods": {"about": "Enthalpy at 298 K, partly from measurement. The gases and the solid's free atoms are in each method, in Gaussians, with rev-vdW-DF2's vibrations. The atoms condense by their elements' measured enthalpies of sublimation (CRC Handbook, 2000), and a compound forms from its elements in rev-vdW-DF2. It has no spin–orbit coupling, whose lowering of a heavy atom would put deposition further downhill. No rate or simulation uses it. Against the tabulated enthalpies of 12 reductions of gaseous halides and oxides by H₂, the mean absolute error was 0.46 eV (20% of the mean size) in ωB97M-V, 0.55 (23%) in ωB97M(2) and 0.35 (15%) in CCSD(T). So ωB97M-V missed our pass mark (0.5 eV and 15%). On the 26 reactions by which the slabs' methods were checked, the mean absolute error was 0.72 eV (21% of the mean size) in ωB97M-V, 0.85 (25%) in ωB97M(2) and 0.32 (9.4%) in CCSD(T). On the 3 that burn ligands, the mean absolute error was 1.68 eV (2.7% of the mean size) in ωB97M-V, 1.68 (2.7%) in ωB97M(2) and 0.32 (2.1%) in CCSD(T) (on the 1 that gave a value). No scored case had Rh or Ir.", "enthalpy_at_25_°C_eV": {"CCSD(T)": -6.4, "ωB97M-V": -6.37, "ωB97M(2)": -5.9}}}, "doses": [{"dose": "MoCl5", "sum": "MoCl5(g) + 4 Cl* + Si* → MoCl5* + SiCl4(g)", "steps": [{"step": "MoCl5(g) → MoCl5*", "rev-vdW-DF2": [-5.8, 0.0, 3.7, 3.6, 3.6], "r²SCAN+rVV10": [-6.05, 0.0, 3.7, 3.6, 3.6], "optB88-vdW": [-5.74, 0.0, 3.7, 3.6, 3.6], "RPBE": [-3.82, 0.0, 3.7, 3.6, 3.6]}, {"step": "Cl* + Si* → SiCl*", "rev-vdW-DF2": [0.42, 7.7, 8.5, 9.1], "r²SCAN+rVV10": [0.35, 0.54, 6.9, 7.9, 8.6], "optB88-vdW": [0.45, 0.48, 7.5, 8.4, 9.0], "RPBE": [0.19, 0.48, 7.5, 8.4, 9.0], "bonds_at_the_saddle": "Si–Cl 2.66 Å", "log10_prefactor": 12.6}, {"step": "SiCl* + Cl* → SiCl2*", "rev-vdW-DF2": [0.3, 0.42, 7.6, 8.4, 9.0], "r²SCAN+rVV10": [0.27, 0.44, 7.5, 8.3, 8.9], "optB88-vdW": [0.32, 0.44, 7.5, 8.3, 8.8], "RPBE": [0.35, 0.5, 6.8, 7.7, 8.4], "bonds_at_the_saddle": "Cl–Si 2.73 Å", "log10_prefactor": 12.2}, {"step": "SiCl2* + Cl* → SiCl3*", "rev-vdW-DF2": [0.19, 0.24, 10.2, 10.6, 10.9], "r²SCAN+rVV10": [0.36, 0.37, 8.8, 9.5, 10.0], "optB88-vdW": [0.2, 0.2, 10.5, 10.9, 11.2], "RPBE": [0.32, 0.32, 9.3, 10.0, 10.4], "bonds_at_the_saddle": "Si–Cl 2.83 Å", "log10_prefactor": 12.7}, {"step": "SiCl3* + Cl* → SiCl4*", "rev-vdW-DF2": [0.75, 4.3, 5.7, 6.7], "r²SCAN+rVV10": [0.47, 0.72, 4.6, 5.9, 6.9], "optB88-vdW": [0.45, 0.73, 4.5, 5.9, 6.9], "RPBE": [0.51, 0.75, 4.3, 5.7, 6.7], "bonds_at_the_saddle": "Si–Cl 4.05 Å", "log10_prefactor": 12.3}, {"step": "SiCl4* → SiCl4(g)", "rev-vdW-DF2": [1.82, 1.82, -3.1, 0.2, 2.4], "r²SCAN+rVV10": [1.62, 1.62, -0.9, 1.9, 3.9], "optB88-vdW": [1.85, 1.85, -3.3, -0.1, 2.2], "RPBE": [0.37, 0.37, 12.5, 13.0, 13.1], "log10_prefactor": 16.2}]}, {"dose": "SiHCl3", "sum": "MoCl5* + 13 SiHCl3(g) → MoCl4* + 10 SiCl4(g) + 13/2 H2(g) + 3 Si*", "steps": [{"step": "MoCl5* → MoCl4* + Cl*", "rev-vdW-DF2": [-0.53, 0.42, 8.6, 9.3, 9.9], "r²SCAN+rVV10": [-0.57, 0.41, 8.6, 9.4, 10.0], "optB88-vdW": [-0.55, 0.39, 8.8, 9.6, 10.1], "RPBE": [-0.53, 0.3, 9.8, 10.4, 10.8], "bonds_at_the_saddle": "Mo–Cl 3.73 Å", "log10_prefactor": 13.0}, {"step": "SiHCl3(g) → SiHCl3*", "times": "13", "rev-vdW-DF2": [-1.82, 0.0, 4.8, 4.8, 4.8], "r²SCAN+rVV10": [-1.82, 0.0, 4.8, 4.8, 4.8], "optB88-vdW": [-1.77, 0.0, 4.8, 4.8, 4.8], "RPBE": [-0.67, 0.0, 4.8, 4.8, 4.8]}, {"step": "SiHCl3* → SiHCl2* + Cl*", "times": "3", "rev-vdW-DF2": [-0.27, 0.19, 10.8, 11.1, 11.4], "r²SCAN+rVV10": [-0.12, 0.21, 10.5, 10.9, 11.2], "optB88-vdW": [-0.31, 0.18, 10.9, 11.3, 11.5], "RPBE": [-0.05, 0.2, 10.7, 11.1, 11.3], "bonds_at_the_saddle": "Cl–Si 3.35 Å", "log10_prefactor": 12.8}, {"step": "SiHCl3* → SiCl3* + H*", "times": "10", "rev-vdW-DF2": [0.02, 0.16, 10.7, 11.0, 11.1], "r²SCAN+rVV10": [0.17, 0.23, 10.0, 10.4, 10.6], "optB88-vdW": [0.01, 0.16, 10.7, 10.9, 11.1], "RPBE": [0.16, 0.21, 10.2, 10.5, 10.8], "bonds_at_the_saddle": "Si–H 2.70 Å", "log10_prefactor": 12.3}, {"step": "SiHCl2* → SiHCl* + Cl*", "times": "3", "rev-vdW-DF2": [-0.27, 0.14, 11.9, 12.1, 12.3], "r²SCAN+rVV10": [0.1, 12.3, 12.5, 12.6], "optB88-vdW": [-0.24, 0.09, 12.3, 12.5, 12.6], "RPBE": [-0.54, 0.0, 13.0, 13.1, 13.1], "bonds_at_the_saddle": "Cl–Si 3.02 Å", "log10_prefactor": 13.3}, {"step": "SiHCl* → SiCl* + H*", "times": "3", "note": "Its lowest proposed path had no saddle. Any further barrier is the height of a pose on that path over the lowest one.", "rev-vdW-DF2": [0.07, 0.07, 13.0, 13.1, 13.1], "r²SCAN+rVV10": [0.12, 0.12, 12.8, 13.0, 13.1], "optB88-vdW": [0.05, 0.05, 13.0, 13.1, 13.1], "RPBE": [0.07, 0.07, 13.0, 13.1, 13.1], "log10_prefactor": 13.7}, {"step": "SiCl* → Cl* + Si*", "times": "3", "rev-vdW-DF2": [-0.42, 0.04, 11.9, 12.0, 12.0], "r²SCAN+rVV10": [-0.35, 0.18, 10.4, 10.7, 11.0], "optB88-vdW": [-0.45, 0.02, 12.1, 12.1, 12.2], "RPBE": [-0.19, 0.29, 9.3, 9.8, 10.2], "bonds_at_the_saddle": "Si–Cl 2.66 Å", "log10_prefactor": 12.3}, {"step": "SiCl3* + Cl* → SiCl4*", "times": "10", "values": "as above"}, {"step": "SiCl4* → SiCl4(g)", "times": "10", "values": "as above"}, {"step": "2 H* → H2*", "times": "13/2", "rev-vdW-DF2": [-0.14, 0.15, 11.0, 11.3, 11.5], "r²SCAN+rVV10": [-0.21, 0.1, 11.5, 11.7, 11.8], "optB88-vdW": [-0.1, 0.22, 10.3, 10.7, 11.0], "RPBE": [-0.2, 0.11, 11.4, 11.6, 11.8], "bonds_at_the_saddle": "H–H 1.38 Å", "log10_prefactor": 12.6}, {"step": "H2* → H2(g)", "times": "13/2", "rev-vdW-DF2": [0.61, 0.61, 8.6, 9.6, 10.3], "r²SCAN+rVV10": [0.69, 0.69, 7.7, 8.9, 9.7], "optB88-vdW": [0.55, 0.55, 9.3, 10.1, 10.7], "RPBE": [0.38, 0.38, 11.1, 11.6, 12.0], "log10_prefactor": 15.0}]}, {"dose": "H2", "sum": "MoCl4* + 2 Si* → MoSi2(s) + 4 Cl*", "steps": [{"step": "MoCl4* → MoCl3* + Cl*", "rev-vdW-DF2": [0.39, 0.67, 6.2, 7.4, 8.3], "r²SCAN+rVV10": [0.32, 0.59, 7.0, 8.1, 8.9], "optB88-vdW": [0.33, 0.63, 6.6, 7.8, 8.6], "RPBE": [0.2, 0.57, 7.2, 8.3, 9.0], "bonds_at_the_saddle": "Mo–Cl 3.41 Å", "log10_prefactor": 13.3}, {"step": "MoCl3* → MoCl2* + Cl*", "note": "Its lowest proposed path only rose, with no saddle, so the barrier is a lower bound for that path.", "rev-vdW-DF2": [-0.01, 0.07, 11.7, 11.8, 11.9], "r²SCAN+rVV10": [0.03, 0.05, 11.8, 11.9, 12.0], "optB88-vdW": [-0.03, 0.06, 11.8, 11.9, 11.9], "RPBE": [-0.09, 0.07, 11.7, 11.8, 11.9], "log10_prefactor": 12.4}, {"step": "MoCl2* → MoCl* + Cl*", "rev-vdW-DF2": [0.58, 0.82, 4.2, 5.7, 6.8], "r²SCAN+rVV10": [0.88, 1.15, 0.7, 2.8, 4.3], "optB88-vdW": [0.52, 0.79, 4.5, 5.9, 7.0], "RPBE": [0.34, 0.67, 5.8, 7.0, 7.9], "bonds_at_the_saddle": "Mo–Cl 3.29 Å", "log10_prefactor": 12.9}, {"step": "MoCl* → Mo* + Cl*", "rev-vdW-DF2": [0.68, 0.84, 3.5, 5.0, 6.1], "r²SCAN+rVV10": [0.81, 0.96, 2.2, 4.0, 5.2], "optB88-vdW": [0.68, 0.85, 3.4, 4.9, 6.0], "RPBE": [0.89, 1.07, 1.0, 3.0, 4.4], "bonds_at_the_saddle": "Mo–Cl 3.49 Å", "log10_prefactor": 12.4}, {"step": "Mo* → Mo(s)", "reaction_energy_eV": {"rev-vdW-DF2": -1.89, "r²SCAN+rVV10": -2.04, "optB88-vdW": -1.8, "RPBE": -1.8}}, {"step": "1/2 Mo(s) + Si* → 1/2 MoSi2(s)", "times": "2", "reaction_energy_eV": {"rev-vdW-DF2": -0.36, "r²SCAN+rVV10": -0.43, "optB88-vdW": -0.25, "RPBE": -0.44}}]}]}, "competing_reactions": {"fastest_steps_of_each_reactant_and_ligand": {"MoCl5*": [{"step": "MoCl5* → MoCl4* + Cl*", "values": "as above"}, {"step": "MoCl5* + Si* → MoCl4* + SiCl*", "rev-vdW-DF2": [-0.11, 0.74, 5.0, 6.4, 7.4], "r²SCAN+rVV10": [-0.22, 0.79, 4.6, 6.0, 7.1], "optB88-vdW": [-0.09, 0.71, 5.4, 6.7, 7.7], "RPBE": [-0.34, 0.63, 6.3, 7.4, 8.3], "bonds_at_the_saddle": "Mo–Cl 3.80 Å, Cl–Si 2.39 Å", "log10_prefactor": 13.0}, {"step": "MoCl5* + SiCl3* → MoCl4* + SiCl4*", "rev-vdW-DF2": [-0.06, 0.8, 4.6, 6.1, 7.1], "r²SCAN+rVV10": [-0.1, 0.78, 4.8, 6.2, 7.3], "optB88-vdW": [-0.1, 0.71, 5.6, 6.9, 7.9], "RPBE": [-0.02, 0.73, 5.4, 6.7, 7.7], "bonds_at_the_saddle": "Mo–Cl 3.63 Å, Cl–Si 2.86 Å", "log10_prefactor": 13.1}, {"step": "MoCl5* → MoCl5(g)", "rev-vdW-DF2": [5.8, 5.8, -42.3, -31.7, -24.3], "r²SCAN+rVV10": [6.05, 6.05, -44.9, -33.9, -26.1], "optB88-vdW": [5.74, 5.74, -41.6, -31.2, -23.8], "RPBE": [3.82, 3.82, -21.1, -14.3, -9.4], "log10_prefactor": 19.3}], "SiHCl3*": [{"step": "SiHCl3* → SiHCl2* + Cl*", "values": "as above"}, {"step": "SiHCl3* → SiCl3* + H*", "values": "as above"}, {"step": "SiHCl3* → SiHCl3(g)", "rev-vdW-DF2": [1.82, 1.82, -2.5, 0.8, 3.0], "r²SCAN+rVV10": [1.82, 1.82, -2.5, 0.8, 3.1], "optB88-vdW": [1.77, 1.77, -1.9, 1.2, 3.4], "RPBE": [0.67, 0.67, 9.8, 10.9, 11.7], "log10_prefactor": 16.8}], "H2*": [{"step": "H2* → 2 H*", "rev-vdW-DF2": [0.14, 0.29, 10.7, 11.1, 11.4], "r²SCAN+rVV10": [0.21, 0.31, 10.4, 10.9, 11.2], "optB88-vdW": [0.1, 0.32, 10.4, 10.8, 11.2], "RPBE": [0.2, 0.31, 10.5, 10.9, 11.2], "bonds_at_the_saddle": "H–H 1.38 Å", "log10_prefactor": 13.6}, {"step": "H2* → H2(g)", "values": "as above"}, {"step": "H2* + Cl* → HCl* + H*", "rev-vdW-DF2": [1.31, 1.33, -1.4, 1.0, 2.6], "r²SCAN+rVV10": [1.38, 1.41, -2.3, 0.2, 2.0], "optB88-vdW": [1.33, 1.35, -1.6, 0.8, 2.5], "RPBE": [1.3, 1.33, -1.4, 1.0, 2.6], "bonds_at_the_saddle": "H–H 1.67 Å, H–Cl 1.36 Å", "log10_prefactor": 12.7}]}, "the_precursor_alone": {"about": "One dose and purge of the precursor on the clean face at 400 °C, in rev-vdW-DF2's simulation.", "gases_given_off_less_taken_up_per_nm2": {"MoCl5(g)": -14000, "MoCl4(g)": 14000, "Cl2(g)": 7000, "SiCl4(g)": 10, "Cl(g)": 0.048}, "left_on_each_nm2": {"Cl*": 6.9, "MoCl5*": 0.57}, "doubt": "For its gases to leave at 400 °C, the model's crowding has to weaken their binding: MoCl4's by at least 2.4 eV and Cl2's by at least 2.4 eV. On a real face they may stay, or react in another way.", "one_of_its_routes": "MoCl5(g) → MoCl4(g) + 1/2 Cl2(g)", "steps": [{"step": "MoCl5(g) → MoCl5*", "values": "as above"}, {"step": "MoCl5* → MoCl4* + Cl*", "values": "as above"}, {"step": "MoCl4* → MoCl4(g)", "rev-vdW-DF2": [5.08, 5.08, -34.6, -25.4, -18.9], "r²SCAN+rVV10": [5.08, 5.08, -34.7, -25.4, -19.0], "optB88-vdW": [4.99, 4.99, -33.7, -24.6, -18.3], "RPBE": [3.08, 3.08, -13.3, -7.8, -4.0], "log10_prefactor": 19.3}, {"step": "2 Cl* → Cl2(g)", "times": "1/2", "note": "No minimum was found for Cl2*, whose pieces stand for it.", "rev-vdW-DF2": [4.62, 4.62, -33.6, -25.2, -19.3], "r²SCAN+rVV10": [4.88, 4.88, -36.3, -27.4, -21.2], "optB88-vdW": [4.72, 4.72, -34.6, -26.0, -20.0], "RPBE": [3.93, 3.93, -26.2, -19.0, -14.0], "log10_prefactor": 15.5}]}, "by_thermodynamics": {"about": "Each reactant's most favourable overall reaction by itself or with the film, whatever its rate, among the calculated solids and this network's gases, by rev-vdW-DF2's free energy at 300 °C.", "MoCl5": {"reaction": "1.321 MoSi2(s) + MoCl5(g) → 0.4643 Mo5Si3(s) + 5/4 SiCl4(g)", "electronic energy, and free energy at 200, 300 and 400 °C with each gas at 1 bar, in eV": {"rev-vdW-DF2": [-2.58, -2.65, -2.66, -2.68], "r²SCAN+rVV10": [-2.73, -2.8, -2.82, -2.83], "optB88-vdW": [-2.62, -2.69, -2.71, -2.72], "RPBE": [-2.53, -2.6, -2.62, -2.63]}, "agreement": "The functionals agree on the sign at 300 °C, where they differ by up to 0.20 eV, or 7% of its mean size."}, "SiHCl3": {"reaction": "SiHCl3(g) → 1/4 Si(s) + 3/4 SiCl4(g) + 1/2 H2(g)", "electronic energy, and free energy at 200, 300 and 400 °C with each gas at 1 bar, in eV": {"rev-vdW-DF2": [-0.01, -0.08, -0.09, -0.1], "r²SCAN+rVV10": [0.0, -0.07, -0.08, -0.09], "optB88-vdW": [0.0, -0.06, -0.07, -0.09], "RPBE": [0.08, 0.01, 0.0, -0.01]}, "agreement": "The functionals disagree on the sign at 300 °C, where they differ by up to 0.09 eV."}, "H2": "none"}, "decomposition_in_the_gas": {"method": "Single points in Gaussian bases in our DFT code, on PBE0-D3(BJ) structures, for the single steps that a search with the learned potential OrbMol-v2 found likeliest. Saddles have transition-state theory's rates, and bonds that break without one a ceiling, from rejoining at every collision. The rates are for 10 Pa of the vapour in 100 Pa of N2, and are forward ones alone, so less is lost where the products rejoin. Surfaces, chains and routes of several steps aren't counted, and can be far faster. Against 5 measured rates of silanes' and aluminium alkyls' eliminations at high pressure, the rates were off by a mean factor of 18.1 in ωB97M-V, 19.8 in PBE0-D3(BJ) and 86.0 in r²SCAN-D4. As free-energy barriers, in ωB97M-V, 8 differences between them of over 0.2 eV (0.68 on average) were 29% off, and 100% had the right sign. So ωB97M-V missed our pass mark (tenfold, with differences under 50% off and 85% right in sign). No transition metal's rate was checked, nor the slowing at low pressure. These rates aren't in the simulation.", "MoCl5": {"fastest_at_400_°C": "MoCl5 → MoCl4 + Cl", "log10 of a ceiling on the calculated channels' forward rate per second at 200, 300 and 400 °C": {"ωB97M-V": [-2.2, 0.4, 2.0], "PBE0-D3(BJ)": [-3.7, -0.8, 1.1], "r²SCAN-D4": [-5.9, -2.4, -0.1], "ωB97M(2)": [-4.0, -1.0, 0.9], "CCSD(T)": [-3.0, -0.3, 1.5]}}, "SiHCl3": {"fastest_at_400_°C": "SiHCl3 → SiCl2 + HCl", "log10 of the calculated channels' forward rate per second at 200, 300 and 400 °C": {"ωB97M-V": [-18.0, -12.5, -8.6], "PBE0-D3(BJ)": [-16.2, -11.0, -7.4], "r²SCAN-D4": [-15.6, -10.5, -7.0], "ωB97M(2)": [-18.8, -13.1, -9.2], "CCSD(T)": [-18.4, -12.8, -8.9]}}, "H2": {"fastest_at_400_°C": "H2 → 2 H", "log10 of a ceiling on the calculated channels' forward rate per second at 200, 300 and 400 °C": {"ωB97M-V": [-39.8, -31.6, -25.8], "PBE0-D3(BJ)": [-38.0, -30.1, -24.5], "r²SCAN-D4": [-39.4, -31.3, -25.6], "ωB97M(2)": [-39.8, -31.6, -25.8], "CCSD(T)": [-40.2, -31.9, -26.1]}}}}, "simulated_growth": {"about": "Simulated every 25 °C. Growth is the metal's atoms a nm² in the last cycle, and counts from 0.15. It's unlimited, as in chemical vapour deposition, if it's over 30 or if a dose of the precursor by itself still deposits over a quarter as much after 200 to 1,900 s of it, on the shared steps, which lack any traps or routes that this cycle's add. That deposit may then still be changing, by tenfold or more. What one reactant deposits otherwise is named at about that share, and etching is a net loss of the metal. Such rates assume an endless supply of gas. Self-limited growth needn't be saturated, since the cycle may clear the residues that stop a reactant by itself. A window is where growth is self-limited, the metal's share of the deposit is within 9 at.% of the film's, the precursor doesn't go on depositing with its residues, and no foreign solid is named. One is named only if it's favoured at the end of every dose (in unlimited growth, of the precursor's), among the elements and the incomplete set of compounds, nearly all binary, that were calculated. The face also has to hold over one atom a nm² of each of its foreign elements, even if only in whole ligands, so a solid may be favoured within a window too. Of several, the one that gains most for each of its atoms is named, though another may be more stable. Where the cycles swing, and no solid passes that test in all of them, one that passes it in over half of them is named. All four functionals put every checked deposition from a halide, a carbonyl or RuO4 too far uphill, by about half of its enthalpy's mean size, so a lack of growth, or etching, may be false even where they agree.", "doubt": "MoCl4 leaves as fast as its vapour pressure in the model allows at 50 to 75 °C in optB88-vdW. That rate is an upper bound, and the pressure can be several powers of ten off, so any etching, onset or end of growth there is unsure. Up to 400 °C the film is etched as MoCl4 in only some functionals (350 to 400 °C in RPBE), so that may be their error. In rev-vdW-DF2 at 100 to 400 °C a dose converts or removes nearly all of the main solid in the one layer within reach, so with a deeper reach it might go on.", "rev-vdW-DF2": {"outcomes": {"50 to 75 °C": "no growth of MoSi2", "100 to 275 °C": "no growth of MoSi2; a dose converts or removes nearly all of the main solid within reach, so the amounts may depend on that assumed depth", "300 to 600 °C": "self-limited growth; a dose converts or removes nearly all of the main solid within reach, so the amounts may depend on that assumed depth", "625 to 650 °C": "etching; a dose converts or removes nearly all of the main solid within reach, so the amounts may depend on that assumed depth"}, "°C": [100, 150, 200, 250, 300, 350, 400], "Mo in a cycle": [0, 0.089, 0, 0, 0.51, 1.1, 3.7], "Si in a cycle": [0, 0.18, 0, 0, 1.0, 2.1, 7.4], "Mo from the precursor alone": [0, 0, 0, 0, 0, 0, -0.018], "where_the_layer_swings_from_cycle_to_cycle_so_that_the_last_ones'_mean_is_given": "50 to 75 °C", "at_275_°C_where_the_cycles_give_no_growth": {"left_on_each_nm2": {"Si*": 13, "MoCl4*": 1.2, "Cl*": 0.81}, "most_limiting_step": "HCl* → HCl(g), in the dose and purge of SiHCl3. Its barrier on the bare face is 0.51 eV. Made ten times faster both ways, it raises the growth a few cycles later from 0.097 to 0.65, the most of 19 tried that pile up no residue. Over the last 20 of 200 more cycles the mean growth is 0.65 with that haste, and 0.097 without."}}, "r²SCAN+rVV10": {"outcomes": {"50 °C": "no growth of MoSi2", "75 to 450 °C": "no growth of MoSi2; a dose converts or removes nearly all of the main solid within reach, so the amounts may depend on that assumed depth", "475 to 650 °C": "self-limited growth; a dose converts or removes nearly all of the main solid within reach, so the amounts may depend on that assumed depth"}, "°C": [100, 150, 200, 250, 300, 350, 400], "Mo in a cycle": [0, 0, 0, 0, 0, 0, 0.0079], "Si in a cycle": [0, 0, 0, 0, 0, 0, 0.016], "Mo from the precursor alone": [0, 0, 0, 0, 0, 0, 0], "at_400_°C_where_the_cycles_give_no_growth": {"left_on_each_nm2": {"Si*": 13}, "most_limiting_step": "2 Cl* → Cl2(g), in the dose and purge of MoCl5. Its barrier on the bare face is 4.88 eV. Made ten times faster both ways, it raises the growth a few cycles later from 0.0079 to 0.068, the most of 21 tried that pile up no residue. Over the last 20 of 200 more cycles the mean growth is 0.068 with that haste, and 0.0079 without."}}, "optB88-vdW": {"outcomes": {"50 to 75 °C": "no growth of MoSi2", "100 to 275 °C": "no growth of MoSi2; a dose converts or removes nearly all of the main solid within reach, so the amounts may depend on that assumed depth", "300 to 575 °C": "self-limited growth; a dose converts or removes nearly all of the main solid within reach, so the amounts may depend on that assumed depth", "600 to 650 °C": "etching; a dose converts or removes nearly all of the main solid within reach, so the amounts may depend on that assumed depth"}, "°C": [100, 150, 200, 250, 300, 350, 400], "Mo in a cycle": [0, 0, 0, 0, 0.25, 1.3, 5.8], "Si in a cycle": [0, 0, 0, 0, 0.49, 2.6, 12], "Mo from the precursor alone": [0, 0, 0, 0, 0, 0, -0.27], "where_the_layer_swings_from_cycle_to_cycle_so_that_the_last_ones'_mean_is_given": "50 to 75 °C", "at_275_°C_where_the_cycles_give_no_growth": {"left_on_each_nm2": {"Si*": 13, "Cl*": 1.6, "MoCl4*": 0.68}, "most_limiting_step": "HCl* → HCl(g), in the dose and purge of H2. Its barrier on the bare face is 0.51 eV. Made ten times faster both ways, it raises the growth a few cycles later from 0.016 to 0.3, the most of 24 tried that pile up no residue. Over the last 20 of 200 more cycles the mean growth is 0.3 with that haste, and 0.016 without."}}, "RPBE": {"outcomes": {"50 to 325 °C": "no growth of MoSi2; a dose converts or removes nearly all of the main solid within reach, so the amounts may depend on that assumed depth", "350 to 650 °C": "etching; a dose converts or removes nearly all of the main solid within reach, so the amounts may depend on that assumed depth"}, "°C": [100, 150, 200, 250, 300, 350, 400], "Mo in a cycle": [0, 0, 0, 0, -0.01, -0.17, -0.86], "Si in a cycle": [0, 0, 0, 0, -0.021, -0.35, -1.7], "Mo from the precursor alone": [0, 0, 0, 0, -0.011, "etches all within reach", "etches all within reach"], "at_325_°C_where_the_cycles_give_no_growth": {"left_on_each_nm2": {"Si*": 4.0}}}, "rev-vdW-DF2, if every adsorbate crowds every other": {"50 to 175 °C": "no growth of MoSi2, with solid MoCl2 favoured", "200 °C": "no growth of MoSi2; a dose converts or removes nearly all of the main solid within reach, so the amounts may depend on that assumed depth", "225 °C": "no growth of MoSi2", "250 °C": "no growth of MoSi2; a dose converts or removes nearly all of the main solid within reach, so the amounts may depend on that assumed depth", "275 to 575 °C": "self-limited growth; a dose converts or removes nearly all of the main solid within reach, so the amounts may depend on that assumed depth", "600 to 650 °C": "etching; a dose converts or removes nearly all of the main solid within reach, so the amounts may depend on that assumed depth"}, "rev-vdW-DF2, if a metal atom can join or leave the film with one halogen, as at a kink": {"50 to 75 °C": "no growth of MoSi2", "100 to 125 °C": "no growth of MoSi2; a dose converts or removes nearly all of the main solid within reach, so the amounts may depend on that assumed depth", "150 °C": "self-limited growth; a dose converts or removes nearly all of the main solid within reach, so the amounts may depend on that assumed depth", "175 °C": "no growth of MoSi2; a dose converts or removes nearly all of the main solid within reach, so the amounts may depend on that assumed depth", "200 to 300 °C": "self-limited growth; a dose converts or removes nearly all of the main solid within reach, so the amounts may depend on that assumed depth", "325 to 650 °C": "etching; a dose converts or removes nearly all of the main solid within reach, so the amounts may depend on that assumed depth"}}, "one_simulated_cycle": {"about": "Cycle 3 of rev-vdW-DF2's simulation at 350 °C, on each nm². Only the largest amounts are given.", "doses": [{"dose": "MoCl5", "gases_given_off_less_taken_up": {"MoCl5(g)": -6000, "MoCl4(g)": 6000, "Cl2(g)": 3000, "SiCl4(g)": 20, "SiCl2(g)": 0.88}, "left_after_its_purge": {"Cl*": 6.5, "MoCl5*": 0.78}, "change_in_solids": {"Mo(s)": 5.3, "MoSi2(s)": -5.0}}, {"dose": "SiHCl3", "gases_given_off_less_taken_up": {"SiHCl3(g)": -19000, "SiCl4(g)": 9400, "SiCl2(g)": 9300, "H2(g)": 9300, "HCl(g)": 62, "SiH2Cl2(g)": 0.84}, "left_after_its_purge": {"Si*": 12, "Cl*": 2.2, "MoCl4*": 0.78, "SiCl*": 0.22}, "change_in_solids": {"MoSi2(s)": 5.3, "Mo(s)": -5.3}}, {"dose": "H2", "gases_given_off_less_taken_up": {"HCl(g)": 5.0, "H2(g)": -2.5}, "left_after_its_purge": {"Si*": 11, "Cl*": 0.52}, "change_in_solids": {"MoSi2(s)": 0.78}}]}, "simulated_window_up_to_400_°C": {"rev-vdW-DF2": "300 to 400 °C", "r²SCAN+rVV10": "none", "optB88-vdW": "300 to 400 °C", "RPBE": "none", "agreement": "The functionals disagree on whether there is one.", "rev-vdW-DF2, if every adsorbate crowds every other": "275 to 400 °C", "rev-vdW-DF2, if a metal atom can join or leave the film with one halogen, as at a kink": "150 and 200 to 300 °C", "caveat": "Within rev-vdW-DF2's window, a long dose of the precursor by itself favours solid MoCl2. It might go on decomposing on that solid, which the model can't show, so a real window may end far lower.", "solids_within_a_cycle": "At 350 °C rev-vdW-DF2 favours solid MoCl2 after MoCl5, by 0.47 eV an atom. The model keeps such atoms on top, for another dose to remove, so a real film may be less pure, or that solid."}}